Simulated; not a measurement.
{"formula": "Ba3Au8Sn3", "space_group": "C2/m", "property": "orbital make-up of the electronic states", "method": {"name": "r²SCAN, with Löwdin's projections of the states", "program": "our DFT code", "known_error": "In our tests on 61 crystals, our DFT code and VASP agreed within 0.05 eV on a centre and 1 point on a share nine times in ten, but another choice of orbitals often changes a share by 10 to 60% of itself, and typically moves a centre by 0.1 eV, or by 0.3 for an early metal's d and 0.7 for a metal's p."}, "notes": ["Our DFT code projects the states on free atoms' orbitals, made orthogonal by Löwdin's method, and our own script averages over energy, so counts and shares are approximate.", "A shell's centre is the mean energy of the middle 80% of its filled states, over all its element's atoms, and its marks are the means around their 10% and 90% points. Its count includes its share of the bonds, so a formally empty shell has one too.", "Energies are from the Fermi level, and states are counted down to −12 eV, or −17 for Ba 5p, Sn 5s and Sn 5p. A shell may have gaps between its marks, so its centre is a mean and needn't be a level. Weight in a distant band can pull a mark far out, and the centre too.", "Densities of states are of both spins, and are converged to about 5%, except beside narrow peaks and in dips. Those at the Fermi level are averaged over about 0.1 eV, so beside a steep edge they take in its tail.", "The rest of the states lies in shells that aren't named, such as most elements' outer s, or in no orbital, as between the atoms. Most metals' empty p shells aren't projected on, so their neighbours' counts and shares take in part of that weight.", "The empty d shell of Ba is projected on for the shares, and not for the counts.", "The d shell of Ba is wide enough to take in part of the neighbours' states, so its weight at the Fermi level can be too high.", "These states are calculated without spin–orbit coupling, which would split Au 5d, Ba 5p and Sn 5p."], "caution": "The crystal's structure or ground state is in some doubt; see the notes after the results.", "structure": {"cell": {"a": 17.784, "b": 4.714, "c": 9.966, "beta": 122.1}, "sites": [["Ba", "2a", 0, 0, 0], ["Ba", "4i", 0.2982, 0, 0.3466], ["Au", "4i", 0.1087, 0, 0.3768], ["Au", "4i", 0.1373, 0, 0.8418], ["Au", "4i", 0.3637, 0, 0.7472], ["Au", "4i", 0.4844, 0, 0.2957], ["Sn", "2c", 0, 0, 0.5], ["Sn", "4i", 0.3251, 0, 0.9839]], "relaxed_in": "r²SCAN", "starting_structure": "a calculated one from the Alexandria database"}, "values": {"filled_shells": {"Ba 5p": {"electrons_per_atom": 6.0, "centre_eV": -13.65, "lower_mark_eV": -13.9, "upper_mark_eV": -13.1}, "Au 5d": {"electrons_per_atom": 9.7, "centre_eV": -4.5, "lower_mark_eV": -5.7, "upper_mark_eV": -3.2}, "Sn 5s": {"electrons_per_atom": 1.7, "centre_eV": -7.3, "lower_mark_eV": -9.3, "upper_mark_eV": -1.8}, "Sn 5p": {"electrons_per_atom": 3.1, "centre_eV": -3.04, "lower_mark_eV": -6.3, "upper_mark_eV": -0.4}}, "states_at_the_fermi_level_per_eV_per_atom": 0.41, "mean_states_per_eV_per_atom_in_ranges_from_the_fermi_level": {"−1.5 to 0 eV": 0.38, "−0.3 to 0 eV": 0.4, "0 to 0.3 eV": 0.38, "0 to 1.5 eV": 0.39}, "shares_at_the_fermi_level_percent": {"Sn 5p": 34, "Ba 5d": 24, "Au 5d": 13, "Sn 5s": 4, "the rest": 25}, "states_at_the_fermi_level_per_eV_per_atom_of_its_element": {"Ba 5d": 0.46, "Au 5d": 0.091, "Sn 5s": 0.074, "Sn 5p": 0.66}}, "ground_state": {"method": "r²SCAN", "program": "our DFT code", "energy_above_hull_meV_per_atom": 32, "magnetic_order": "none"}, "notes_on_the_results": {"notes": ["Within 1.5 eV of the Fermi level the density of states, per eV and atom and averaged over about 0.1 eV, is highest (0.52) at +1.15 eV. Within 1.5 eV of the Fermi level it is lowest (0.20) at −1.40 eV.", "The remaining notes are on the crystal's structure and ground state.", "Learned potentials relaxed some other structures of this formula and put them higher, and DFT didn't calculate them, so one may still be lower."]}, "run_times": {"this_property": ["Our DFT code, r²SCAN single point with density of states, 2 runs (14 atoms, 8×8×8 k-mesh, 16×16×16 k-mesh for the density of states): 5.6 to 6.9 min each on 16 vCPUs (Intel Xeon).", "Of these, the runs added for the analysis of the shells (methods run: r²SCAN) used 1.8 vCPU-hours.", "Of these, the runs added for the analysis of the Fermi level (methods run: r²SCAN) used 90 vCPU-minutes.", "A calculation may also rest on runs that weren't added for it."]}}